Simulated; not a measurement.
{"formula": "Ca6Mg5Ag", "space_group": "Cmmm", "property": "plasma frequency and Fermi velocity", "method": {"name": "r²SCAN", "program": "The DFT code and BoltzTraP2 26.3.1", "known_error": "In our tests on 28 metals, its plasma frequencies missed the measured ones by 13% in the median and were mostly too high, most of all in the magnets Fe and FeSn, at 1.7 and 2.6 times the measured."}, "notes": ["BoltzTraP2 interpolated the bands from 13617 irreducible k-points. The sums over the Fermi surface are at 300 K, without spin–orbit coupling. The plasma frequency is Drude's, unscreened. All electrons are taken to have one mean free path λ, which isn't calculated. Correlations that make electrons heavier are left out."], "structure": {"cell": {"a": 5.565, "b": 16.736, "c": 7.777}, "sites": [["Ca", "4k", 0, 0, 0.2633], ["Ca", "8n", 0, 0.3409, 0.2566], ["Mg", "2b", 0.5, 0, 0], ["Mg", "4i", 0, 0.1694, 0], ["Mg", "4j", 0, 0.1771, 0.5], ["Ag", "2c", 0.5, 0, 0.5]], "relaxed_in": "r²SCAN", "starting_structure": "a calculated one from the Alexandria database"}, "values": {"plasma_frequency_eV": 4.63, "rms_fermi_velocity_1e5_m_per_s": 5.77, "resistivity_times_mean_free_path_1e-16_ohm_m2": 14.3, "lowest_plasma_frequency_eV": 4.32, "highest_plasma_frequency_eV": 5.18, "resistivity_times_mean_free_path_along_best_axis_1e-16_ohm_m2": 12.0, "resistivity_times_mean_free_path_along_worst_axis_1e-16_ohm_m2": 16.1}, "ground_state": {"method": "r²SCAN", "program": "dft", "energy_above_hull_meV_per_atom": 45, "magnetic_order": "none"}, "notes_on_the_results": {"notes": ["The plasma frequency is 5.18 eV along c, 4.33 along b and 4.32 along a, with a root mean square of 4.63. On their own k-mesh, these sums have 0.74 states per eV and atom at the Fermi level.", "The resistivity times λ is 12.0 × 10⁻¹⁶ Ω m² along c, 15.6 along a and 16.1 along b, with a harmonic mean of 14.3."]}, "run_times": {"this_property": ["r²SCAN single point with band energies, 22 runs (12 atoms, 144 k-points): from 12 s (bands at 45 k-points) to 75 s (bands at 1,785 k-points) on 16 vCPUs (AMD EPYC), summing to 15 min.", "BoltzTraP2, band interpolation and Boltzmann transport, 5 runs (12 atoms, 10 bands): from 5 s (45 irreducible k-points) to 20 s (1,785 irreducible k-points) on 4 vCPUs (Intel Xeon), summing to 46 s.", "BoltzTraP2, band interpolation and Boltzmann transport, 2 runs (12 atoms, 10 bands): 84 s (4,836 irreducible k-points) and 12 min (13,617 irreducible k-points) on 32 vCPUs.", "Together these used 11 vCPU-hours."]}}